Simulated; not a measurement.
{"formula": "CmMnAsO", "space_group": "P4/nmm", "property": "refractive index and optical absorption", "method": {"name": "r²SCAN by independent particles, moved to HSE06's gap, without excitons, local fields, phonons or spin–orbit coupling", "program": "dft", "known_error": "We have no test on magnets, and in our tests on 54 other crystals with direct gaps over 1.2 eV, it missed the refractive index measured below the gap by 3% on average."}, "notes": ["The onsets share the error of HSE06's gap. We have no test on such magnets, and in our tests on four magnetic dioxides of actinides HSE06 missed the measured gap by 0.3 eV on average.", "The remaining notes are on the crystal's structure and ground state.", "Nearly all the compounds of Cm from which the hull is built are copies of like elements' compounds, so a missing competing phase is likelier than usual.", "r²SCAN can choose the wrong magnetic order, or give one to a crystal that really has none."], "caution": "Some of these results are doubtful; see the notes after them.", "structure": {"origin_choice": 2, "cell": {"a": 4.019, "c": 8.885}, "sites": [["Cm", "2c", 0.25, 0.25, 0.3688], ["Mn", "2a", 0.75, 0.25, 0], ["As", "2c", 0.25, 0.25, 0.8273], ["O", "2b", 0.75, 0.25, 0.5]], "relaxed_in": "r²SCAN", "starting_structure": "a guess, made by putting other elements into another crystal's structure, with its cell estimated from like compounds, by learned potentials and a fit to DFT's volumes"}, "values": {"refractive_index_at_long_wavelengths": 3.08, "electronic_permittivity": 9.48, "refractive_index_at_589_nm": 3.51, "refractive_index_at_589_nm_by_polarisation": {"across c": 3.58, "along c": 3.37}, "birefringence_at_long_wavelengths": 0.309, "birefringence_at_589_nm": 0.333, "abbe_number": null, "onset_of_direct_absorption_at_1_per_μm_eV": 1.56, "onset_above_band_gap_eV": 0.11, "onset_of_direct_absorption_at_10_per_μm_eV": 2.42, "direct_absorption_at_589_nm_per_μm": 6.8, "efficiency_of_an_ideal_solar_cell_0.5_μm_thick_by_direct_absorption_percent": 28.0}, "ground_state": {"method": "r²SCAN", "program": "dft", "energy_above_hull_meV_per_atom": 0, "magnetic_order": "antiferromagnetic", "kind_of_order_is_decided_in_this_method": false}, "notes_on_the_results": {"notes": ["Every transition is moved up by 0.48 eV, which makes the least direct gap 1.56 eV, as in HSE06. The band gap in HSE06 is 1.45 eV, and without phonons nothing is absorbed between the two.", "The transition across r²SCAN's least direct gap, at Γ, is allowed: its Kane energy 2|p|²/m is 1.72 eV, as a mean over polarisations (2.6 across c and 0.00 along c).", "Some polarisation reaches 1 per μm at 1.56 eV, and at 1.90 eV all of them do, a spread of 0.34 eV. By axis, it is first reached at 1.56 eV across c and 1.90 eV along c.", "Up to 9 eV, the mean ε₂, smoothed by 0.1 eV, has peaks of 9.9 at 2.8 eV, 10 at 3.6 eV and 8.7 at 6.8 eV.", "Light of 589 nm lies above the direct gap, so the index there is the real part of a complex one, which we haven't tested and which can change fast with the wavelength. The mean index rises by 0.5505 from 656 to 486 nm, for an Abbe number of 4.6, which doesn't count, since the crystal absorbs at or near those wavelengths.", "Sunlight (AM1.5G) offers 30.8 mA/cm² above the band gap of 1.45 eV, of which a film 500 nm thick on a mirror, with no reflection at its front, absorbs 26.5 by direct transitions. With only the radiative loss of a perfect absorber with that gap, a film's efficiency would be 28.0%.", "In a magnet one shift for all transitions is crude, and those within an ion's own shell, which colour many such crystals, are missing. Its magnetic order, with its orbitals, has less symmetry than the given structure, and so adds to any difference between polarisations. Domains, or warmth, would average that part out. If p, d or f levels of Cm form a band edge, spin–orbit coupling mixes them, which can shrink the spread between polarisations. r²SCAN misplaces the f levels of Cm, so the transitions from or to them are unreliable.", "The order of its spins splits polarisations that the given structure makes alike, so the spread of the onsets is unsure, and the birefringence may owe something to that order.", "The remaining notes are on the crystal's structure and ground state.", "Without a U, the gap in r²SCAN of a compound with moments on an open d shell can be several times too narrow.", "Its orders lie further apart than couplings of spins could put them, mostly by their fillings of the 5f orbitals, so the order is in doubt."]}, "run_times": {"this_property": ["HSE06 single point with band energies (8 atoms, 75 k-points, bands at 4 k-points, spin-polarised): 2.6 min on 16 vCPUs (Intel Xeon).", "r²SCAN single point with independent-particle optics, 2 runs (8 atoms, 294 k-points, spin-polarised): 2.6 min (1 k-point for the optics, 46 empty bands) and 22 min (64 empty bands, k·p interpolation between the k-points) on 4 vCPUs (Intel Xeon).", "Together these used 2.3 vCPU-hours."]}}